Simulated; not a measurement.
{"formula": "AgCd2GaS4", "space_group": "Pmn2_1", "property": "relaxed structure and ground state", "method": {"name": "optB86b-vdW", "program": "VASP 6.6.1", "in_general": "The crystal is relaxed with density functional theory in VASP, a plane-wave PAW code, using optB86b-vdW, a nonlocal van der Waals functional, with spin. DFT starts from a learned potential's guess (PET-MAD or PET-OMat) where that lies near the starting structure, and from the starting structure too where the guess goes far. A few collinear magnetic orders are tried wherever a moment survives, and the relaxation keeps the starting symmetry unless such an order lowers it. All this is at 0 K, for perfectly ordered crystals, without zero-point energy, spin–orbit coupling or a Hubbard U. VASP gives the energies, forces and stresses, and our own optimiser moves the atoms and the cell, with the stress corrected for the finite cutoff."}, "values": {"volume_Å3_per_atom": 23.44, "density_g_per_cm3": 4.7, "formation_energy_eV_per_atom": -0.583, "band_gap_eV": 1.0, "least_direct_gap_eV": 1.0, "magnetic_order": "none"}, "structure": {"cell": {"a": 8.157, "b": 6.925, "c": 6.639}, "sites": [["Ag", "2a", 0, 0.1591, 0], ["Cd", "4b", 0.2471, 0.3243, 0.4954], ["Ga", "2a", 0, 0.823, 0.5002], ["S", "2a", 0, 0.1355, 0.6176], ["S", "2a", 0, 0.8219, 0.1541], ["S", "4b", 0.235, 0.6748, 0.6129]], "relaxed_in": "optB86b-vdW", "starting_structure": "a measured one from the Crystallography Open Database", "before_relaxation": {"space_group": "Pmn2_1", "cell": {"a": 8.139, "b": 6.939, "c": 6.601}, "sites": [["Ag", "2a", 0, 0.161, 0], ["Cd", "4b", 0.2477, 0.3264, 0.4972], ["Ga", "2a", 0, 0.8257, 0.5002], ["S", "2a", 0, 0.1394, 0.6132], ["S", "2a", 0, 0.8222, 0.1461], ["S", "4b", 0.2357, 0.6725, 0.6132]]}}, "measured": ["Measured at an unlisted temperature: a = 8.139 Å, b = 6.939 Å and c = 6.601 Å (Pervukhina et al., Acta Crystallographica E, 2005; COD 2205826). The relaxed volume is 0.6% larger. In the measured cell, the relaxed fractional coordinates put every atom within 0.05 Å of its measured place."], "notes_on_the_results": {"notes": ["Relaxed AgCd₂GaS₄: space group Pmn2_1, 16 atoms in the primitive cell, 23.44 Å³ per atom, 4.70 g/cm³", "Neighbours: Ag has 4 S (1 at 2.54, 1 at 2.55 and 2 at 2.56 Å) [AgS₄ tetrahedron, angles 107 to 115°]. Cd has 4 S (1 at 2.53, 2 at 2.54 and 1 at 2.55 Å) [CdS₄ tetrahedron]. Ga has 4 S at 2.30 Å [GaS₄ tetrahedron]. S1 has 1 Ga at 2.30 Å, 2 Cd at 2.54 Å and 1 Ag at 2.54 Å. S2 has 1 Ga at 2.30 Å, 2 Cd at 2.53 Å and 1 Ag at 2.55 Å. S3 has 1 Ga at 2.30 Å, 2 Cd at 2.54 and 2.55 Å and 1 Ag at 2.56 Å. The shortest Ag–Cd distance is 3.93 Å and Cd–Ga 4.00 Å.", "Formation energy: −0.583 eV per atom, from fcc Ag (space group Fm-3m), hcp Cd (space group P6_3/mmc), α-Ga (space group Cmce) and orthorhombic S₈ (space group Fddd).", "Magnetism: no moments survive from a start with parallel spins.", "Band gap (optB86b-vdW): 1.00 eV, direct, at Γ."]}, "run_times": {"this_calculation": ["VASP, optB86b-vdW single point, 2 runs (16 atoms): 94 s (3×3×3 k-mesh, spin-polarised, light settings) and 2.0 min (72 k-points) on 32 vCPUs (AMD EPYC).", "The learned potential PET-OMat, finite-difference Hessian to precondition DFT's relaxation (16 atoms): 12 s on 4 vCPUs (AMD EPYC).", "VASP, optB86b-vdW relaxation (16 atoms, 3×3×3 k-mesh, 3 steps): 2.8 min on 32 vCPUs (AMD EPYC).", "VASP, optB86b-vdW single point with band energies (16 atoms, 36 k-points, bands at 70 k-points): 4.9 min on 32 vCPUs (AMD EPYC).", "Together these used 6.0 vCPU-hours."]}}